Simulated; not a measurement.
{"formula": "TlRh(SO4)2", "space_group": "C2/m", "property": "effective masses", "method": {"name": "r²SCAN without spin–orbit coupling or phonons, as the bare bands' conductivity masses, averaged over each edge's carriers at 300 K", "program": "The DFT code and BoltzTraP2 26.3.1", "known_error": "We have no test on the edges of a gap that may lie between d levels, whose masses depend strongly on the functional."}, "notes": ["A carrier's mass is the harmonic mean over directions.", "The distance to the next band is the least at one k-point, among the states within 0.1 eV of the edge.", "Values are capped at 50 mₑ. A heavier mass is only rough, and the interpolation's noise can make it far too light.", "Coordinates of k are in the reciprocal axes of the conventional cell.", "The remaining notes are on the crystal's structure and ground state.", "In our tests on compounds of Rh, Ir, Pd, Pt or Au with oxygen or a halogen, the gap in r²SCAN was typically 30 to 50% narrower than HSE06's, which may itself be too wide."], "caution": "Some of these results are doubtful; see the notes after them.", "values": {"electron_mass_mₑ": 1.7, "electron_masses_by_direction_mₑ": {"along b": 0.72, "at 8° from [10−1]": 2.9, "at 7° from [101]": 17}, "electron_density_of_states_mass_mₑ": 4.0, "effective_density_of_conduction_states_at_300_K_per_cm3": 2e+20, "conduction_bottom_at": "zone-boundary point k = (0.5, 0.5, −0.5)", "distance_to_the_next_conduction_band_eV": 0.49, "hole_mass_mₑ": 2.7, "hole_masses_by_direction_mₑ": {"along b": 1.3, "along c": 3.0, "normal to the bc plane": "over 50"}, "hole_density_of_states_mass_mₑ": 7.0, "effective_density_of_valence_states_at_300_K_per_cm3": 4.7e+20, "valence_top_at": "zone-boundary point k = (0.5, 0.5, 0)", "distance_to_the_next_valence_band_eV": 0.26}, "structure": {"cell": {"a": 7.998, "b": 5.195, "c": 8.225, "beta": 97.64}, "sites": [["Tl", "2a", 0, 0, 0], ["Rh", "2c", 0, 0, 0.5], ["S", "4i", 0.3823, 0, 0.6875], ["O", "4i", 0.2548, 0, 0.5397], ["O", "4i", 0.3184, 0, 0.8441], ["O", "8j", 0.0071, 0.2667, 0.3196]], "relaxed_in": "r²SCAN", "starting_structure": "a calculated one from the Alexandria database"}, "ground_state": {"method": "r²SCAN", "program": "dft", "energy_above_hull_meV_per_atom": 0, "magnetic_order": "none"}, "notes_on_the_results": {"notes": ["Holes, whose edge lies at the zone-boundary point k = (0.5, 0.5, 0): 1.30 mₑ along b, 2.98 along c and over 140 normal to the bc plane, with a harmonic mean of 2.70. Their density-of-states mass, with all bands and valleys, is 7.05 mₑ. At the edge's own wavevector, the next band lies 0.46 eV lower. Among the states within 0.1 eV of the edge, that vertical distance falls to about 0.26 eV.", "The gap of these bands, 1.75 eV, is well under HSE06's with spin–orbit coupling, 3.30, but HSE06 can overstate the gaps of such compounds, so either may be the nearer."]}, "run_times": {"this_property": ["r²SCAN single point with band energies (12 atoms, 64 k-points, bands at 86 k-points): 18 s on 4 vCPUs (Intel Xeon).", "r²SCAN single point with band energies, 4 runs (12 atoms, 64 k-points): from 10 s (bands at 269 k-points) to 17 s (bands at 320 k-points) on 16 vCPUs, summing to 49 s.", "BoltzTraP2, band interpolation and Boltzmann transport (12 atoms, 4 bands, 611 irreducible k-points): 7 s on 4 vCPUs (AMD EPYC).", "Together these used 15 vCPU-minutes."]}}